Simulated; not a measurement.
{"formula": "EuMg5Bi2Sb2", "space_group": "P-3m1", "property": "magnetic ground state among collinear orders", "method": {"name": "r²SCAN+rVV10", "program": "dft", "known_error": "On compounds whose moments are Eu's in our tests, it told rightly whether a magnet has a net moment or is an antiferromagnet in 40 of 65, gave a net moment to 25 of the 51 antiferromagnets, and gave moments to all 6 that have no magnetic order. Its competing phases and elements may have used any of our builds. Put on one zero, their energies agreed within 0.13 meV per atom in nine of ten, but about one magnetic run in fifty ended in another state."}, "notes": ["The moments are spins alone, and a site's is that within a sphere whose radius is about 0.4 of its atom's shortest bond.", "The values with spin–orbit coupling rest on a further run, with no atom moved and the spins started along c. All the others leave it out.", "The polarisation is averaged over about 0.1 eV.", "r²SCAN can make the volume of a compound of divalent Eu 5% too small."], "caution": "Some of these results are doubtful; see the notes after them.", "values": {"magnetic_order": "ferromagnetic", "kind_of_order_is_decided_in_this_method": false, "net_moment_μB_per_formula_unit": 7.0, "magnetisation_T": 0.29, "site_moments_μB": {"Eu": 6.91}, "spin_polarisation_at_fermi_level_percent": 94, "whole_band_gap_of_the_insulating_spin_eV": 0.72, "with_spin_orbit": {"sizes_of_spin_moments_μB": {"Eu": 6.87}, "net_spin_moment_μB_per_formula_unit": 6.98}, "without_it_on_the_same_k_points": {"sizes_of_spin_moments_μB": {"Eu": 6.91}, "net_spin_moment_μB_per_formula_unit": 7.0}, "list_of_orders": [{"order": "parallel spins", "energy_meV_per_magnetic_atom": 0}, {"order": "spins opposed in none of the Eu–Eu pairs at 4.66 Å and all at 15.04 Å", "energy_meV_per_magnetic_atom": 0.2}, {"order": "spins opposed in 2/3 of the Eu–Eu pairs at 4.66 Å and all at 15.04 Å", "energy_meV_per_magnetic_atom": 7.2}, {"order": "spins opposed in 2/3 of the Eu–Eu pairs at 4.66 Å and none at 15.04 Å", "energy_meV_per_magnetic_atom": 7.5}]}, "structure": {"cell": {"a": 4.664, "c": 15.036}, "sites": [["Eu", "1a", 0, 0, 0], ["Mg", "1b", 0, 0, 0.5], ["Mg", "2d", "1/3", "2/3", 0.1907], ["Mg", "2d", "1/3", "2/3", 0.6795], ["Bi", "2d", "1/3", "2/3", 0.3907], ["Sb", "2d", "1/3", "2/3", 0.8718]], "relaxed_in": "r²SCAN+rVV10", "starting_structure": "a calculated one, made by putting other elements into a structure from the Materials Project or the Crystallography Open Database and relaxing it with the learned potential PET-OMat"}, "ground_state": {"method": "r²SCAN+rVV10", "program": "dft", "energy_above_hull_meV_per_atom": 0}, "notes_on_the_results": {"notes": ["By their coarse meshes of k-points, the list's energies can be several meV off.", "The magnetic order is undecided, since the lowest states are too close to rank with confidence. One of them has opposed spins and no net moment, and the values are for another.", "This is the lowest state found from four collinear starts. The list's distances and energies, per Eu, are from rougher runs with fewer k-points, on the structure relaxed from parallel spins. With the full k-points, and relaxed only where that promised a gain, the best other state lies 0.1 meV per Eu higher.", "It is a half-metal, with its gap in the minority spin. The polarisation's average reaches an edge of that gap, so the polarisation isn't a half-metal's 100% in the other spin, and the crystal may only be near one. r²SCAN puts europium's filled 4f states too high, which often closes a gap, and then makes its magnetic order and spin polarisation unreliable. In that functional the crystal's electrons nearly fill whole bands, so the real one may well be a semiconductor.", "Spin–orbit coupling takes the ground state's density of states at the Fermi level from 0.06 to 0.20 per eV per atom.", "r²SCAN+rVV10 can choose the wrong magnetic order in a metal."]}}